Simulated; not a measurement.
{"formula": "Ca3LaMg4", "space_group": "P4/mmm", "property": "relaxed structure and formation energy", "method": {"name": "r²SCAN", "program": "dft", "known_error": "On alloys and other crystals with few anions or none in our tests, it missed measured formation enthalpies by 0.05 eV per atom and volumes by 1.5% on average. Its competing phases and elements may have used any of our builds. Put on one zero, their energies agreed within 0.13 meV per atom in nine of ten, but about one magnetic run in fifty ended in another state."}, "notes": ["A learned potential took the relaxation's first steps, and DFT finished it. No distortion of lower symmetry was looked for, except any that an order of spins or orbitals brings, so the crystal may be unstable against one.", "The hull is built from a list of measured and predicted phases of these elements, in the same method. Most of those were relaxed by a learned potential and then loosely by DFT, which in a few left the potential's cell as it was.", "The states at the Fermi level are averaged over about 0.1 eV.", "A label such as Ca1 counts that element's sites, in the structure's order.", "The formation energy is relative to fcc Ca, double hcp La and hcp Mg.", "Our list of phases has no other structure of this formula, so none was compared."], "caution": "Some of these results are doubtful; see the notes after them.", "structure": {"cell": {"a": 3.978, "c": 15.931}, "sites": [["Ca", "1a", 0, 0, 0], ["Ca", "2g", 0, 0, 0.2483], ["La", "1b", 0, 0, 0.5], ["Mg", "2h", 0.5, 0.5, 0.1231], ["Mg", "2h", 0.5, 0.5, 0.372]], "relaxed_in": "r²SCAN", "before_relaxation": {"source": "a calculated one from the Alexandria database", "space_group": "P4/mmm", "cell": {"a": 3.975, "c": 15.779}, "sites": [["Ca", "1a", 0, 0, 0], ["Ca", "2g", 0, 0, 0.2495], ["La", "1b", 0, 0, 0.5], ["Mg", "2h", 0.5, 0.5, 0.1245], ["Mg", "2h", 0.5, 0.5, 0.3733]]}}, "values": {"formation_energy_eV_per_atom": -0.089, "energy_above_hull_meV_per_atom": 21, "cohesive_energy_eV_per_atom": 2.22, "band_gap_eV": 0.0, "states_at_fermi_level_per_eV_per_atom": 0.79, "unenhanced_sommerfeld_coefficient_mJ_per_K2_per_mol_of_atoms": 1.87, "density_g_per_cm3": 2.35, "volume_Å3_per_atom": 31.51, "magnetic_order": "ferromagnetic", "kind_of_order_is_decided_in_this_method": false, "net_moment_μB_per_formula_unit": 0.44, "dimensions_of_bonding": 3, "is_polar": false, "nearest_neighbours_Å": {"Ca–Mg": 3.43, "La–Mg": 3.47}, "neighbours": {"Ca1": "8 Mg at 3.43 Å and 6 Ca (2 at 3.96 and 4 at 3.98 Å)", "Ca2": "8 Mg (4 at 3.43 and 4 at 3.45 Å), 5 Ca (1 at 3.96 and 4 at 3.98 Å) and 1 La at 4.01 Å", "La": "8 Mg at 3.47 Å, 4 La at 3.98 Å and 2 Ca at 4.01 Å", "Mg1": "8 Ca (4 at 3.43 and 4 at 3.45 Å)", "Mg2": "4 Ca at 3.43 Å and 4 La at 3.47 Å"}, "shortest_distances_of_other_pairs_Å": {"Mg–Mg": 3.92}, "lowest_mixture_of_other_formulas": [{"formula": "CaLaMg2", "space_group": "Fm-3m", "share_of_atoms": 0.5, "formation_energy_eV_per_atom": -0.12, "structure_is_from": "the Materials Project"}, {"formula": "CaMg2", "space_group": "P6_3/mmc", "share_of_atoms": 0.375, "formation_energy_eV_per_atom": -0.131, "structure_is_from": "the Materials Project"}, {"formula": "Ca", "share_of_atoms": 0.125}], "energy_above_that_mixture_meV_per_atom": 21}, "notes_on_the_results": {"notes": ["The relaxed crystal is itself among the listed phases, one from Alexandria.", "The magnetic order is undecided, since the lowest states are too close to rank with confidence. DFT often gives a metal weak moments that the real one lacks, so this one's may not be real."]}, "run_times": {"relaxation_and_ground_state": ["The learned potential PET-MAD, first guess at the structure, which DFT may not use (8 atoms): 13 s on 4 vCPUs (AMD EPYC).", "r²SCAN single point, 7 runs (8 atoms): from 10 s (243 k-points, light settings) to 39 s (392 k-points, spin-polarised) on 4 vCPUs (AMD EPYC), summing to 2.4 min.", "r²SCAN single point, 7 runs (spin-polarised): from 10 s (16 atoms, 100 k-points, light settings) to 34 s (32 atoms, 64 k-points, light settings) on 16 vCPUs (AMD EPYC), summing to 2.4 min.", "r²SCAN relaxation (8 atoms, 196 k-points, spin-polarised, 5 steps): 16 s on 16 vCPUs (AMD EPYC).", "r²SCAN single point with band energies (8 atoms, 392 k-points, bands at 111 k-points, spin-polarised): 22 s on 16 vCPUs (AMD EPYC).", "Together these used 58 vCPU-minutes."]}}